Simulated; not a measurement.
{"material": "amorphous La₀.₈Si₀.₂O₁.₆ on Si", "family": "amorphous insulators on silicon, germanium and other cubic channels", "design": {"channel": "Si", "host": "La", "guest": "Si", "share": 0.2, "nitrogen": 0}, "what": "one periodic stack of amorphous La₀.₈Si₀.₂O₁.₆ and Si(001), with two interfaces", "formula": "La32O80Si96", "method": "A stack is periodic, with two abrupt interfaces on Si(001), and has no native oxide, interlayer, hydrogen or fixed charge. The insulator has just enough extra anions to take the electrons of the faces' cut bonds. The insulator was melted and quenched between the faces by the learned potential PET-MAD, with every mass set to 25 u, under restraints that keep the channel whole, its back bonds free of anions, the anions apart and the film unpolarised. Then r²SCAN relaxed it for up to about eight steps at one k-point, with the channel's inner planes held, and lined up the two sides by the potentials at their atoms. The insulator's edges are medians over 6 cells of the glass alone, which PET-MAD quenched and r²SCAN relaxed. They are from PBE0 with 1/ε∞ of exact exchange, in one snapshot of PET-MAD's zero-point and 300 K vibrations. The channel's edges are HSE06's at r²SCAN's lattice, with the valence edge raised as spin–orbit coupling raises r²SCAN's. The code is our DFT code, but for the channel's lattice and spin–orbit shift and the glass's ε∞, which are VASP's.", "check_against_measurements": {"summary": "This method failed its check, against internal photoemission from one group on 12 channels and photoemission from seven groups on silicon. Between channels, a change in the insulator's conduction edge over the channel's valence edge was 0.68 eV off (root mean square), where 0.5 was allowed and predicting no change gives 0.70. A change of insulator was 0.69 eV off for electrons, against 0.64, and 0.87 for holes, against 0.92. Without silica, both were about twice as far off as predicting no change. Against internal photoemission, the conduction edges of insulators other than silica lay 0.5 eV too low on silicon, on average, and 0.5 eV too high on germanium. Barriers for holes were 0.7 eV too high on average, and Al₂O₃'s and HfO₂'s on silicon 0.9 to 2.3 eV too high. Nine of the alloy channels weren't compared, SiGe among them. The channel's gap, which the barrier for electrons subtracts, is unchecked, as are the density, the permittivity and the bonds.", "properties": {}}, "caveats": ["The potential feels no long-range field, and it sets where the ions near the interface end up, and so the interface's dipole. Melting eight pairs again in r²SCAN moved their mean barriers by up to 0.7 eV, and the standard errors leave that out.", "A stack has a gap if r²SCAN gives it over 0.3 eV at its one k-point. The others are averaged in, and the mean is unsound if they are the majority.", "By our own rule, a cell is partly crystallised if its cations' strongest Bragg peak is over half a perfect crystal's. Glassy ones have 0.15 to 0.4 of it, and some lie between.", "The hybrid's gaps of these glasses can miss those of real films by about 2 eV either way. Silica's is 9.9 eV against a measured 8.9 (Afanas'ev and Stesmans, 2000)."], "against_photoemission": "This very pair wasn't compared. In the check's AlLaO₃ on Si, the insulator's conduction edge over the channel's valence edge is within 0.1 eV of one group's measured value, and the barrier for holes is 0.36 eV above what follows from that group's gap of the insulator. In the check's LaLuO₃ on Si, the insulator's conduction edge over the channel's valence edge is 0.12 eV below one group's measured value, and the barrier for holes is 0.21 eV above what follows from that group's gap of the insulator. In the check's LaScO₃ on Si, the insulator's conduction edge over the channel's valence edge is 0.18 eV below one group's measured value, and the barrier for holes is within 0.1 eV of what follows from that group's gap of the insulator. This design may miss by another amount.", "this_stack": {"electron_barrier_ev": 3.009, "hole_barrier_ev": 1.711, "r2scan_gap_at_one_k_point_ev": 0.276}, "mean_of_all_stacks": {"electron_barrier_ev": 2.371, "hole_barrier_ev": 2.349, "percent_with_a_gap": 80.0}, "partly_crystallised": false, "strongest_bragg_peak_of_the_cations": 0.305, "mean_atom_of_the_channel_faces": {"bonds_to_insulator_anions": 1.875, "bonds_to_insulator_cations": 0.0, "bonds_along_the_face": 0.125, "share_with_under_four_bonds": 0.0}, "largest_force_left_ev_angstrom": 0.142, "quench_ps": 13.8, "structure_from_learned_potential": {"lattice_angstrom": [[10.88, 0.0, 0.0], [0.0, 10.88, 0.0], [0.0, 0.0, 31.681]], "sites_fractional": [["Si", 0.97, 0.9471, 0.4286], ["Si", 0.2717, 0.269, 0.4302], ["Si", 0.0067, 0.5281, 0.4308], ["Si", 0.2271, 0.7283, 0.4304], ["Si", 0.5193, 0.0239, 0.4269], ["Si", 0.7266, 0.2334, 0.4363], ["Si", 0.4769, 0.4818, 0.432], ["Si", 0.8037, 0.7894, 0.4211], ["Si", 0.1209, 0.377, 0.3905], ["Si", 0.3783, 0.133, 0.3845], ["Si", 0.1276, 0.8726, 0.3848], ["Si", 0.373, 0.6233, 0.3878], ["Si", 0.625, 0.3749, 0.3895], ["Si", 0.8776, 0.1237, 0.3933], ["Si", 0.6311, 0.8781, 0.3863], ["Si", 0.8808, 0.628, 0.3811], ["Si", 0.9992, 0.2486, 0.3469], ["Si", 0.2522, 0.0025, 0.3437], ["Si", 0.0055, 0.7523, 0.3403], ["Si", 0.2468, 0.4986, 0.3446], ["Si", 0.505, 0.2545, 0.3427], ["Si", 0.7549, 0.0063, 0.3445], ["Si", 0.5008, 0.75, 0.3451], ["Si", 0.7474, 0.4987, 0.3441], ["Si", 0.125, 0.125, 0.3005], ["Si", 0.375, 0.375, 0.3005], ["Si", 0.125, 0.625, 0.3005], ["Si", 0.375, 0.875, 0.3005], ["Si", 0.625, 0.125, 0.3005], ["Si", 0.875, 0.375, 0.3005], ["Si", 0.625, 0.625, 0.3005], ["Si", 0.875, 0.875, 0.3005], ["Si", 0.0, 0.0, 0.2576], ["Si", 0.25, 0.25, 0.2576], ["Si", 0.0, 0.5, 0.2576], ["Si", 0.25, 0.75, 0.2576], ["Si", 0.5, 0.0, 0.2576], ["Si", 0.75, 0.25, 0.2576], ["Si", 0.5, 0.5, 0.2576], ["Si", 0.75, 0.75, 0.2576], ["Si", 0.125, 0.375, 0.2146], ["Si", 0.375, 0.125, 0.2146], ["Si", 0.125, 0.875, 0.2146], ["Si", 0.375, 0.625, 0.2146], ["Si", 0.625, 0.375, 0.2146], ["Si", 0.875, 0.125, 0.2146], ["Si", 0.625, 0.875, 0.2146], ["Si", 0.875, 0.625, 0.2146], ["Si", 0.0, 0.25, 0.1717], ["Si", 0.25, 0.0, 0.1717], ["Si", 0.0, 0.75, 0.1717], ["Si", 0.25, 0.5, 0.1717], ["Si", 0.5, 0.25, 0.1717], ["Si", 0.75, 0.0, 0.1717], ["Si", 0.5, 0.75, 0.1717], ["Si", 0.75, 0.5, 0.1717], ["Si", 0.125, 0.125, 0.1288], ["Si", 0.375, 0.375, 0.1288], ["Si", 0.125, 0.625, 0.1288], ["Si", 0.375, 0.875, 0.1288], ["Si", 0.625, 0.125, 0.1288], ["Si", 0.875, 0.375, 0.1288], ["Si", 0.625, 0.625, 0.1288], ["Si", 0.875, 0.875, 0.1288], ["Si", 0.9997, 0.9997, 0.0843], ["Si", 0.2513, 0.2505, 0.0838], ["Si", 0.9997, 0.5028, 0.0852], ["Si", 0.2503, 0.7481, 0.0867], ["Si", 0.4966, 0.0051, 0.0869], ["Si", 0.7524, 0.2478, 0.0855], ["Si", 0.5006, 0.499, 0.0846], ["Si", 0.7509, 0.7506, 0.0843], ["Si", 0.1284, 0.3828, 0.0417], ["Si", 0.3798, 0.1268, 0.0399], ["Si", 0.1304, 0.8735, 0.0429], ["Si", 0.3725, 0.625, 0.0428], ["Si", 0.6282, 0.3718, 0.0422], ["Si", 0.8764, 0.1258, 0.04], ["Si", 0.6213, 0.8825, 0.045], ["Si", 0.8797, 0.6284, 0.0393], ["Si", 0.9898, 0.2743, 1.0], ["Si", 0.2753, 0.9748, 0.9999], ["Si", 0.0321, 0.7349, 0.9968], ["Si", 0.2341, 0.5227, 0.9964], ["Si", 0.5246, 0.2345, 0.9961], ["Si", 0.7212, 0.0215, 0.9997], ["Si", 0.4805, 0.7725, 0.0037], ["Si", 0.7743, 0.4733, 0.0002], ["O", 0.4748, 0.2989, 0.9535], ["La", 0.5008, 0.5213, 0.9261], ["O", 0.153, 0.9734, 0.7753], ["O", 0.3852, 0.8261, 0.7834], ["O", 0.3696, 0.3788, 0.4445], ["O", 0.5344, 0.9606, 0.7345], ["O", 0.814, 0.5992, 0.7239], ["O", 0.9836, 0.7912, 0.9521], ["O", 0.6112, 0.1793, 0.7497], ["O", 0.6678, 0.2362, 0.8388], ["O", 0.7946, 0.705, 0.5488], ["O", 0.2107, 0.0305, 0.9587], ["La", 0.7637, 0.7372, 0.9411], ["La", 0.6233, 0.4785, 0.728], ["Si", 0.0822, 0.3834, 0.8547], ["O", 0.2024, 0.2937, 0.8529], ["O", 0.3777, 0.1226, 0.773], ["O", 0.829, 0.147, 0.9039], ["La", 0.6357, 0.1403, 0.6691], ["La", 0.3521, 0.31, 0.6288], ["O", 0.0495, 0.2259, 0.9565], ["La", 0.8365, 0.2204, 0.7664], ["O", 0.2901, 0.3882, 0.5619], ["La", 0.0732, 0.4049, 0.5763], ["O", 0.9552, 0.7688, 0.7797], ["O", 0.7865, 0.8689, 0.8686], ["La", 0.638, 0.0609, 0.8791], ["La", 0.3299, 0.598, 0.6811], ["La", 0.7387, 0.5216, 0.51], ["O", 0.5498, 0.0107, 0.8152], ["Si", 0.5416, 0.667, 0.5952], ["O", 0.9325, 0.5083, 0.4736], ["La", 0.2222, 0.0868, 0.7134], ["O", 0.8845, 0.7705, 0.6754], ["O", 0.2881, 0.9941, 0.5651], ["O", 0.0628, 0.9881, 0.6683], ["O", 0.5529, 0.7068, 0.9654], ["O", 0.883, 0.1067, 0.6295], ["O", 0.1735, 0.7845, 0.8403], ["La", 0.4171, 0.921, 0.6215], ["O", 0.0527, 0.4415, 0.9009], ["O", 0.5026, 0.4154, 0.8004], ["O", 0.4819, 0.4499, 0.6733], ["O", 0.1496, 0.2411, 0.6299], ["La", 0.7957, 0.1936, 0.5561], ["O", 0.3419, 0.8362, 0.7012], ["O", 0.9845, 0.1727, 0.7085], ["O", 0.4626, 0.9674, 0.4698], ["O", 0.7352, 0.3394, 0.6934], ["O", 0.0282, 0.941, 0.476], ["La", 0.915, 0.5484, 0.7915], ["La", 0.1669, 0.7523, 0.7648], ["O", 0.9196, 0.53, 0.6505], ["La", 0.0889, 0.0593, 0.5943], ["O", 0.6476, 0.6731, 0.6304], ["O", 0.9518, 0.3268, 0.839], ["La", 0.7739, 0.8389, 0.7416], ["La", 0.2749, 0.2138, 0.9213], ["O", 0.8782, 0.3701, 0.9844], ["O", 0.3673, 0.595, 0.8745], ["O", 0.1108, 0.0399, 0.8762], ["Si", 0.522, 0.0779, 0.7705], ["La", 0.4772, 0.6488, 0.8161], ["O", 0.7522, 0.2916, 0.4819], ["La", 0.0543, 0.3753, 0.6884], ["O", 0.2286, 0.1857, 0.4686], ["La", 0.6415, 0.8632, 0.5086], ["O", 0.7332, 0.4198, 0.7927], ["La", 0.8354, 0.3518, 0.9013], ["La", 0.9919, 0.743, 0.5215], ["O", 0.1331, 0.6304, 0.9807], ["La", 0.3383, 0.5649, 0.5355], ["Si", 0.9234, 0.6325, 0.6885], ["O", 0.8325, 0.416, 0.5654], ["O", 0.3768, 0.8695, 0.9851], ["Si", 0.9359, 0.066, 0.6763], ["O", 0.2399, 0.2996, 0.7202], ["O", 0.8112, 0.0111, 0.6978], ["O", 0.9903, 0.8719, 0.5749], ["O", 0.8379, 0.0155, 0.7861], ["O", 0.6411, 0.2592, 0.608], ["O", 0.1325, 0.5904, 0.5433], ["O", 0.1149, 0.6311, 0.4411], ["La", 0.1659, 0.6339, 0.8912], ["O", 0.6126, 0.9612, 0.6306], ["O", 0.6291, 0.4474, 0.8709], ["Si", 0.7424, 0.7309, 0.8521], ["O", 0.2121, 0.4752, 0.6448], ["O", 0.6241, 0.1264, 0.9811], ["O", 0.0586, 0.6185, 0.7119], ["O", 0.5255, 0.5415, 0.4753], ["O", 0.8527, 0.6394, 0.8678], ["O", 0.9821, 0.3832, 0.7555], ["Si", 0.4515, 0.833, 0.7367], ["La", 0.254, 0.9915, 0.4957], ["O", 0.2702, 0.7761, 0.4761], ["O", 0.7773, 0.7366, 0.4682], ["O", 0.7676, 0.9481, 0.9581], ["O", 0.6194, 0.7061, 0.8813], ["O", 0.5425, 0.7162, 0.7317], ["O", 0.7252, 0.5161, 0.9537], ["O", 0.7464, 0.9874, 0.5447], ["O", 0.4097, 0.0975, 0.8869], ["O", 0.3997, 0.6733, 0.6134], ["O", 0.5594, 0.5418, 0.5675], ["La", 0.98, 0.9343, 0.8269], ["O", 0.1224, 0.5048, 0.8259], ["La", 0.2996, 0.9918, 0.8334], ["La", 0.7163, 0.4531, 0.6255], ["La", 0.2877, 0.3728, 0.7836], ["O", 0.3945, 0.1076, 0.6592], ["O", 0.3202, 0.5746, 0.7611], ["O", 0.2895, 0.4774, 0.9518], ["Si", 0.6271, 0.3738, 0.8264], ["La", 0.9887, 0.0283, 0.9343], ["O", 0.5347, 0.7887, 0.5643], ["La", 0.7958, 0.8474, 0.6096], ["O", 0.0052, 0.2111, 0.5532], ["O", 0.7008, 0.7099, 0.8037], ["O", 0.628, 0.1189, 0.4424]]}, "structure_after_r2scan": {"lattice_angstrom": [[10.88, 0.0, 0.0], [0.0, 10.88, 0.0], [0.0, 0.0, 31.681]], "sites_fractional": [["Si", 0.9674, 0.9438, 0.4293], ["Si", 0.2712, 0.2686, 0.4312], ["Si", 0.0048, 0.5249, 0.4305], ["Si", 0.2254, 0.7249, 0.4318], ["Si", 0.5141, 0.0214, 0.4273], ["Si", 0.7235, 0.2285, 0.4356], ["Si", 0.4748, 0.4824, 0.4323], ["Si", 0.8043, 0.7887, 0.4216], ["Si", 0.1205, 0.3755, 0.3897], ["Si", 0.3754, 0.1315, 0.3842], ["Si", 0.1276, 0.8721, 0.3853], ["Si", 0.3713, 0.6231, 0.3872], ["Si", 0.6241, 0.3749, 0.3893], ["Si", 0.8773, 0.1207, 0.393], ["Si", 0.6288, 0.8754, 0.3864], ["Si", 0.8784, 0.6269, 0.3806], ["Si", 0.998, 0.2472, 0.3469], ["Si", 0.2508, 0.0011, 0.3439], ["Si", 0.0052, 0.7516, 0.3412], ["Si", 0.246, 0.498, 0.3449], ["Si", 0.5037, 0.2537, 0.3435], ["Si", 0.753, 0.0042, 0.345], ["Si", 0.4997, 0.7492, 0.3452], ["Si", 0.7466, 0.4974, 0.3441], ["Si", 0.125, 0.125, 0.3005], ["Si", 0.375, 0.375, 0.3005], ["Si", 0.125, 0.625, 0.3005], ["Si", 0.375, 0.875, 0.3005], ["Si", 0.625, 0.125, 0.3005], ["Si", 0.875, 0.375, 0.3005], ["Si", 0.625, 0.625, 0.3005], ["Si", 0.875, 0.875, 0.3005], ["Si", 0.0, 0.0, 0.2576], ["Si", 0.25, 0.25, 0.2576], ["Si", 0.0, 0.5, 0.2576], ["Si", 0.25, 0.75, 0.2576], ["Si", 0.5, 0.0, 0.2576], ["Si", 0.75, 0.25, 0.2576], ["Si", 0.5, 0.5, 0.2576], ["Si", 0.75, 0.75, 0.2576], ["Si", 0.125, 0.375, 0.2146], ["Si", 0.375, 0.125, 0.2146], ["Si", 0.125, 0.875, 0.2146], ["Si", 0.375, 0.625, 0.2146], ["Si", 0.625, 0.375, 0.2146], ["Si", 0.875, 0.125, 0.2146], ["Si", 0.625, 0.875, 0.2146], ["Si", 0.875, 0.625, 0.2146], ["Si", 0.0, 0.25, 0.1717], ["Si", 0.25, 0.0, 0.1717], ["Si", 0.0, 0.75, 0.1717], ["Si", 0.25, 0.5, 0.1717], ["Si", 0.5, 0.25, 0.1717], ["Si", 0.75, 0.0, 0.1717], ["Si", 0.5, 0.75, 0.1717], ["Si", 0.75, 0.5, 0.1717], ["Si", 0.125, 0.125, 0.1288], ["Si", 0.375, 0.375, 0.1288], ["Si", 0.125, 0.625, 0.1288], ["Si", 0.375, 0.875, 0.1288], ["Si", 0.625, 0.125, 0.1288], ["Si", 0.875, 0.375, 0.1288], ["Si", 0.625, 0.625, 0.1288], ["Si", 0.875, 0.875, 0.1288], ["Si", 0.9988, 0.9998, 0.085], ["Si", 0.2501, 0.2508, 0.0846], ["Si", 0.0003, 0.5013, 0.0856], ["Si", 0.2488, 0.7489, 0.0873], ["Si", 0.4962, 0.0048, 0.0875], ["Si", 0.7504, 0.249, 0.0862], ["Si", 0.4996, 0.5, 0.0853], ["Si", 0.7501, 0.7504, 0.0849], ["Si", 0.1275, 0.3803, 0.0418], ["Si", 0.3764, 0.126, 0.0417], ["Si", 0.1272, 0.8732, 0.0438], ["Si", 0.37, 0.6242, 0.0439], ["Si", 0.6239, 0.3717, 0.0431], ["Si", 0.8729, 0.1244, 0.0418], ["Si", 0.6194, 0.8801, 0.0458], ["Si", 0.8764, 0.6253, 0.0409], ["Si", 0.985, 0.2709, 0.0014], ["Si", 0.2721, 0.976, 0.0013], ["Si", 0.0266, 0.7321, 0.9991], ["Si", 0.2317, 0.5232, 0.9971], ["Si", 0.5187, 0.2336, 0.9978], ["Si", 0.7182, 0.0216, 0.0012], ["Si", 0.4762, 0.7717, 0.0048], ["Si", 0.771, 0.4712, 0.0011], ["O", 0.4646, 0.297, 0.9561], ["La", 0.499, 0.5169, 0.9237], ["O", 0.1357, 0.9653, 0.7734], ["O", 0.368, 0.8205, 0.7798], ["O", 0.3688, 0.3788, 0.4453], ["O", 0.5086, 0.9588, 0.7299], ["O", 0.798, 0.5867, 0.722], ["O", 0.974, 0.7877, 0.9553], ["O", 0.5931, 0.1753, 0.7465], ["O", 0.663, 0.2273, 0.8323], ["O", 0.7833, 0.6752, 0.5484], ["O", 0.2065, 0.0336, 0.9609], ["La", 0.7538, 0.7381, 0.9428], ["La", 0.6096, 0.4601, 0.7249], ["Si", 0.0783, 0.3562, 0.8488], ["O", 0.1936, 0.2615, 0.8438], ["O", 0.3584, 0.1261, 0.7689], ["O", 0.8278, 0.141, 0.9024], ["La", 0.6271, 0.1204, 0.6688], ["La", 0.3344, 0.288, 0.6284], ["O", 0.0418, 0.2184, 0.9586], ["La", 0.8216, 0.2065, 0.7664], ["O", 0.2746, 0.3623, 0.5594], ["La", 0.0591, 0.3779, 0.5735], ["O", 0.9381, 0.7604, 0.7757], ["O", 0.7956, 0.8315, 0.8716], ["La", 0.6673, 0.0391, 0.8631], ["La", 0.3047, 0.5761, 0.6777], ["La", 0.7313, 0.5011, 0.5103], ["O", 0.5236, 0.0061, 0.8104], ["Si", 0.526, 0.6436, 0.5952], ["O", 0.9285, 0.4991, 0.4722], ["La", 0.2035, 0.08, 0.7107], ["O", 0.8637, 0.76, 0.6741], ["O", 0.2698, 0.9736, 0.5651], ["O", 0.045, 0.9627, 0.6718], ["O", 0.5443, 0.7044, 0.9661], ["O", 0.8578, 0.0705, 0.6333], ["O", 0.1557, 0.7593, 0.8353], ["La", 0.4034, 0.9007, 0.6221], ["O", 0.0638, 0.4074, 0.897], ["O", 0.4941, 0.4086, 0.7995], ["O", 0.4606, 0.4303, 0.6723], ["O", 0.1292, 0.2178, 0.6302], ["La", 0.7773, 0.1667, 0.555], ["O", 0.3296, 0.8147, 0.6973], ["O", 0.9747, 0.1567, 0.7078], ["O", 0.4559, 0.9655, 0.4697], ["O", 0.727, 0.3252, 0.6905], ["O", 0.0236, 0.9328, 0.4766], ["La", 0.9099, 0.5336, 0.7881], ["La", 0.1537, 0.7474, 0.7595], ["O", 0.8995, 0.5207, 0.6477], ["La", 0.0704, 0.0316, 0.5972], ["O", 0.6256, 0.6444, 0.6327], ["O", 0.9419, 0.3102, 0.8355], ["La", 0.7514, 0.8129, 0.7406], ["La", 0.2671, 0.2147, 0.9193], ["O", 0.8751, 0.3682, 0.9863], ["O", 0.3621, 0.5819, 0.8717], ["O", 0.1002, 0.016, 0.8762], ["Si", 0.5002, 0.0748, 0.7658], ["La", 0.4615, 0.6414, 0.8112], ["O", 0.7496, 0.2798, 0.4818], ["La", 0.0304, 0.3601, 0.6848], ["O", 0.2229, 0.1868, 0.4689], ["La", 0.6183, 0.8332, 0.5061], ["O", 0.724, 0.4142, 0.7901], ["La", 0.8339, 0.3462, 0.8987], ["La", 0.9797, 0.7264, 0.5224], ["O", 0.1276, 0.6282, 0.9838], ["La", 0.3215, 0.5427, 0.5361], ["Si", 0.9055, 0.6214, 0.6859], ["O", 0.8209, 0.3888, 0.5641], ["O", 0.3744, 0.8714, 0.9873], ["Si", 0.9195, 0.0423, 0.68], ["O", 0.2247, 0.2959, 0.7143], ["O", 0.8001, 0.0039, 0.7088], ["O", 0.9704, 0.8504, 0.576], ["O", 0.8038, 0.018, 0.8041], ["O", 0.6285, 0.2346, 0.6065], ["O", 0.1183, 0.5702, 0.5419], ["O", 0.1132, 0.6269, 0.4407], ["La", 0.1593, 0.6123, 0.8854], ["O", 0.5987, 0.9356, 0.6356], ["O", 0.6249, 0.4278, 0.8709], ["Si", 0.7411, 0.6974, 0.8533], ["O", 0.1885, 0.457, 0.639], ["O", 0.6215, 0.128, 0.9854], ["O", 0.0417, 0.6055, 0.7089], ["O", 0.5254, 0.5463, 0.4742], ["O", 0.8491, 0.5976, 0.8637], ["O", 0.9679, 0.3668, 0.7526], ["Si", 0.4364, 0.825, 0.7336], ["La", 0.2444, 0.9882, 0.4969], ["O", 0.2698, 0.7702, 0.4773], ["O", 0.7818, 0.7354, 0.4686], ["O", 0.7663, 0.9477, 0.9603], ["O", 0.6204, 0.6814, 0.8841], ["O", 0.5377, 0.7155, 0.7326], ["O", 0.7217, 0.515, 0.9551], ["O", 0.7205, 0.9615, 0.5415], ["O", 0.3855, 0.0966, 0.8852], ["O", 0.3807, 0.6505, 0.6094], ["O", 0.5466, 0.5217, 0.566], ["La", 0.975, 0.9169, 0.8252], ["O", 0.1185, 0.4805, 0.8217], ["La", 0.2886, 0.9975, 0.8314], ["La", 0.7023, 0.4315, 0.6234], ["La", 0.2818, 0.3594, 0.7783], ["O", 0.3726, 0.0876, 0.6569], ["O", 0.3135, 0.5667, 0.7574], ["O", 0.2878, 0.4825, 0.9525], ["Si", 0.6203, 0.3665, 0.8243], ["La", 0.9845, 0.0211, 0.9341], ["O", 0.534, 0.772, 0.5679], ["La", 0.7699, 0.8227, 0.6078], ["O", 0.9864, 0.1782, 0.5543], ["O", 0.6899, 0.6948, 0.8054], ["O", 0.6207, 0.1194, 0.4404]]}, "definitions": "The barrier for holes is the channel's valence edge less the insulator's, and that for electrons is the insulator's conduction edge less the channel's. By our own rule, the glass's valence edge passes over one filled level for every 20 anions, which in oxides usually puts it 0.2 to 0.7 eV under the highest, and with nitrogen can put it further. Its conduction edge passes over up to as many empty levels that are spread over fewer than ten atoms.", "run_times": ["r²SCAN and HSE06 on the channel's crystal in our DFT code (8 atoms): 26 s on 16 vCPUs (Intel Xeon).", "melt, quench and vibrations of the glass with PET-MAD, 6 runs (91 atoms): 763 to 1,144 s each on 4 vCPUs (Intel Xeon).", "r²SCAN relaxation of the glass in our DFT code, 6 runs (91 atoms): 180 to 575 s each on 16 vCPUs (AMD EPYC, Intel Xeon).", "levels of the glass in our DFT code, once with HSE06 and twice with dielectric-dependent PBE0, 6 runs (91 atoms): 192 to 446 s each on 16 vCPUs (AMD EPYC, Intel Xeon).", "melt and quench of the insulator on the channel with PET-MAD, 10 runs (208 atoms): 545 to 1,108 s each on 16 vCPUs (AMD EPYC, Intel Xeon).", "r²SCAN relaxation of the stack in our DFT code, 10 runs (208 atoms): 118 to 236 s each on 16 vCPUs (AMD EPYC, Intel Xeon)."]}